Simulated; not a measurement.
{"formula": "MnPdRhO6", "space_group": "P-31c", "property": "a calculation that gave no result", "of": {"calculation": "magnetocrystalline anisotropy", "settings": {"functional": "r2SCAN", "self-consistent": false}}, "method": {"name": "magnetocrystalline anisotropy, for the crystal as relaxed in r²SCAN", "program": "dft"}, "notes": ["The remaining notes are on the crystal's structure and ground state.", "Without a U, r²SCAN can turn an insulating oxide or halide with moments into a metal.", "r²SCAN can give a metal moments that are too large, or that the real one lacks, and can choose the wrong order."], "caution": "The crystal's structure or ground state is in some doubt; see the notes after the results.", "structure": {"cell": {"a": 4.958, "c": 8.323}, "sites": [["Mn", "2b", 0, 0, 0], ["Pd", "2c", "1/3", "2/3", 0.25], ["Rh", "2d", "2/3", "1/3", 0.25], ["O", "12i", 0.0032, 0.334, 0.6198]], "relaxed_in": "r²SCAN", "starting_structure": "a calculated one from the Alexandria database"}, "ground_state": {"method": "r²SCAN", "program": "dft", "energy_above_hull_meV_per_atom": 158, "magnetic_order": "ferrimagnetic"}, "notes_on_the_results": {"notes": ["The anisotropy is not settled, since the spins' response to spin–orbit coupling comes out unstable. An unstable response may be the method's fault, or the calculated collinear order may be no minimum.", "The remaining notes are on the crystal's structure and ground state.", "The Mn ions lie on a symmetry axis and, by a rough count from the net moment, may have their d level partly filled. Uniform strains that split it led to no clearly lower state, but no run started from a Jahn–Teller distortion that alternates from ion to ion. So r²SCAN could have missed a gap that needs such a distortion, or an order of the orbitals or charges.", "The ground state leaves out spin–orbit coupling, which is strong on Rh, and can change or remove the moments, and with them the order and any gap."]}, "run_times": {"this_calculation": ["r²SCAN single point with force-theorem magnetic anisotropy, stopped by an error, 3 runs (18 atoms, 320 k-points, spin-polarised): 19 to 62 s each on 16 vCPUs, summing to 2.0 min."]}}